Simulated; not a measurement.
{"formula": "ErIrSi", "space_group": "Pnma", "property": "surface energy and work function", "of": {"face": "(1 0 1)", "termination": "Er2Si, with Ir at 0.45 Å beneath it as cut"}, "method": {"name": "r²SCAN on a slab", "program": "our DFT code", "known_error": "In our r²SCAN tests, work functions were 0.2 eV too low on average and up to 0.7 (37 faces of 16 crystals), and five elements' mean surface energies within 21% of measurement; compounds' are untested."}, "notes": ["The surface stress is rough: in our test on one face of a metal, it went from 0.8 to 1.9 N/m with the mesh and the thickness.", "The cut breaks 14.3 Er–Er (3.48 to 3.51 Å), 14.3 Er–Ir (2.99 to 3.25 Å), 14.3 Er–Si (2.97 to 2.98 Å) and 4.8 Ir–Si (2.57 Å) bonds per nm², for the two new faces together.", "The slab is bare and stoichiometric. A learned potential (PET-OMat) chose its cut and starting positions, from which r²SCAN relaxed it. A reconstruction may have been missed, and no other thickness was tried.", "The values leave out spin–orbit coupling.", "The remaining notes are on the crystal's structure and ground state.", "Er is calculated as trivalent, with its 4f electrons held in the core, so their moment and levels are left out. Its PAW file is pslibrary's, regenerated with an added f projector that was set by agreement with VASP.", "The ground state's values with spin–orbit coupling are our DFT code's without it, plus the changes that VASP finds in r²SCAN, since our DFT code can't add it with our PAW files that hold 4f electrons in the core."], "structure": {"cell": {"a": 6.773, "b": 4.192, "c": 7.372}, "sites": [["Er", "4c", 0.0017, 0.25, 0.188], ["Ir", "4c", 0.1569, 0.25, 0.566], ["Si", "4c", 0.2976, 0.25, 0.8891]], "relaxed_in": "r²SCAN", "starting_structure": "a measured one from the Crystallography Open Database", "slab": {"atoms": 36, "thickness_A": 15.0, "surface_cell": {"a": 4.19, "b": 10.01, "gamma": 90.0}}}, "values": {"surface_energy_J_per_m2": 1.45, "work_function_eV": 3.03, "tensile_surface_stress_averaged_over_directions_N_per_m": 1.2, "outer_atoms_move_out_from_slab_middle_A": {"Er": -0.01, "Si": -0.11}}, "ground_state": {"method": "r²SCAN", "program": "our DFT code", "energy_above_hull_meV_per_atom": 0, "magnetic_order_without_4f_moments": "none"}, "run_times": {"this_property": ["The learned potential PET-OMat, first guess at the structure, which DFT may not use (12 atoms): 10 s on 4 vCPUs (AMD EPYC).", "The learned potential PET-OMat, screening and relaxations of candidate slabs, 3 runs (at most 112 atoms): from 33 s (1 face) to 3.4 min (14 faces) on 16 vCPUs, summing to 4.8 min.", "Our DFT code, r²SCAN relaxation in a fixed cell, 4 runs (cell with vacuum): from 26 s (24 atoms, 45 k-points, 5 steps) to 55 s (24 atoms, 45 k-points, 7 steps) on 16 vCPUs (AMD EPYC), summing to 2.9 min.", "Our DFT code, r²SCAN single point, 7 runs: from 16 s (12 atoms, 936 k-points) to 54 s (24 atoms, 104 k-points, cell with vacuum) on 16 vCPUs (AMD EPYC), summing to 4.0 min.", "Together these used 3.1 vCPU-hours.", "These runs were for 4 cuts of its faces together."]}}